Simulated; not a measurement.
{"formula": "BiIn2CrO6", "space_group": "R3", "property": "magnetocrystalline anisotropy and orbital moments", "method": {"name": "r²SCAN with spin–orbit coupling, in the projected form, by second variation", "program": "dft", "known_error": "On insulators with first-row d³ or high-spin d⁵ ions in our tests, it missed the measured anisotropy by up to 0.35 meV per magnetic atom. On eight of those in the DFT code, second variation missed by up to 0.13 meV, which was half of that crystal's measured value, and gave the wrong sign for one with a tiny anisotropy. r²SCAN has no unique form for spins that can tilt. On 60 random magnets with small cells, in the DFT code but with older PAW data and coarser k-meshes, the spin–orbit part in its multicollinear form, which we trust less, differed from the projected form's by a median of 21%, and had the other sign for 6. In the projected form, second variation came within 10% of self-consistent runs for 56 of the 58 of those that had both."}, "notes": ["Spin–orbit coupling is added to the collinear state by second variation. In r²SCAN the spin moments within atomic spheres are Cr ±2.45 μB. This calculation leaves out the U, so its moments and gap differ from the ground state's. Without spin–orbit coupling, and on a rough k-mesh, the gap is about 2.5 eV.", "With so heavy an element, second variation can be a third off a self-consistent result.", "The anisotropy is for 0 K, and includes the dipolar energy. We haven't tested the orbital moments against measurements.", "The remaining notes are on the crystal's structure and ground state.", "In our tests on oxides, the gap in r²SCAN with a U missed measured ones by 0.5 eV on average, and was about as often too wide as too narrow.", "With spin–orbit coupling a gap in r²SCAN+U is usually too narrow, so it needn't be nearer the real one than the gap without.", "r²SCAN+U can choose the wrong magnetic order, or give one to a crystal that really has none."], "caution": "Some of these results are doubtful; see the notes after them.", "structure": {"cell": {"a": 5.516, "c": 14.617}, "sites": [["Bi", "3a", 0, 0, 0], ["In", "3a", 0, 0, 0.2158], ["In", "3a", 0, 0, 0.7292], ["Cr", "3a", 0, 0, 0.521], ["O", "9b", 0.0059, 0.6487, 0.7874], ["O", "9b", 0.0732, 0.3792, 0.278]], "relaxed_in": "r²SCAN+U (U = 1 eV on Cr)", "starting_structure": "a calculated one from the Alexandria database"}, "values": {"anisotropy_constant_MJ_per_m3": 0.0022, "anisotropy_energy_meV_per_magnetic_atom": 0.0018, "easy_axis": "c", "direction_is_clear_of_the_known_error": false, "orbital_moments_μB": {"spins along c": {"Cr": -0.034}, "spins along a": {"Cr": -0.032}}}, "ground_state": {"method": "r²SCAN+U", "program": "dft", "energy_above_hull_meV_per_atom": 98, "magnetic_order": "antiferromagnetic"}, "notes_on_the_results": {"notes": ["In the calculated order, spins are parallel out to 5.52 Å, and opposed in all of the Cr–Cr pairs at 5.82 Å and in all at 8.02 Å. The real crystal's pattern can be another.", "The easy axis comes out as c. Spins at right angles to it, along a, cost 0.0018 meV per magnetic atom more, so K = 0.0022 MJ/m³, to within about 0.0005 from the k-points and their smearing. K is less than semilocal functionals usually miss by in an insulator, so which direction is easier isn't settled.", "In meV per magnetic atom, the energy along a less that along c is made of +0.0238 from spin–orbit coupling in second variation and −0.0220 from the dipolar fields between the atoms (without a sample's shape). Half the change in each element's spin–orbit energy is Bi +0.0155, In −0.0051, Cr +0.0138, O +0.0001. That splits what two elements cause together equally between them, and would add up to the first part if second order were exact.", "Orbital moments are means over a site's atoms, projected on orthogonalised (Löwdin) atomic orbitals, in second variation, and positive where parallel to the atom's spin.", "The dipolar part is summed over the spin density of the run without spin–orbit coupling. It leaves out each atom's field on itself, taking an atom to be all the points that lie nearest to it. With touching spheres as the atoms, it would be −0.0215 meV per magnetic atom, in place of −0.0220.", "In its projected form, r²SCAN sees the spin density only along the direction that is being tested, so a tilt of the spins away from that direction has no exchange field.", "The finest k-mesh has 256 points, with a smearing of 0.05 eV. The directions are compared by their free energies at that smearing. The PAW data and the cutoff, of 594 eV, are the defaults of the DFT code."]}, "run_times": {"this_property": ["r²SCAN single point (20 atoms, 32 k-points, spin-polarised): 13 s on 4 vCPUs (Intel Xeon).", "NumPy and SciPy, dipolar sum over the spin density: 8 s on 4 vCPUs (Intel Xeon).", "r²SCAN single point with force-theorem magnetic anisotropy, continued from the converged state, 2 runs (20 atoms, 32 k-points, spin-polarised): 50 s and 2.6 min (256-point k-mesh for the non-self-consistent bands) on 4 vCPUs (Intel Xeon).", "Together these used 15 vCPU-minutes."]}}